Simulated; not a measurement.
{"material": "amorphous Si₂₃Ge₁₁Te₆₆", "nominal_atomic_percent": {"Ge": 11.0, "Si": 23.0, "Te": 66.0}, "how_its_cells_were_made": "A learned potential (a NEP) cooled 6 melts of about 100 atoms (starting temperature 1200 K) at 0.7 K/ps, under 0.3 GPa, and another, PET-MAD, annealed them. VASP, in r²SCAN+rVV10 without spin, then relaxed each glass's atoms and volume at 0 K. The melts were cooled under a load, which was chosen to bring six trial glasses near their measured densities. So fast a quench leaves more disorder than a real glass has, and the composition may really crystallise or unmix.", "cell": "Number 6 of 6. One cell's values scatter about the glass's.", "atoms_in_the_cell": {"Ge": 11, "Si": 23, "Te": 66}, "structure": {"method": "A learned potential's quench, last relaxed in r²SCAN+rVV10 by our DFT code.", "cubic_cell_side_angstrom": 15.227, "positions_angstrom": {"Ge": [[8.2, 0.45, 0.78], [9.68, 11.51, 1.99], [12.37, 3.95, 6.03], [7.08, 3.03, 10.69], [6.16, 13.44, 2.42], [10.26, 9.28, 0.92], [3.17, 9.29, 5.48], [8.24, 14.54, 11.9], [14.97, 7.12, 5.51], [7.15, 7.71, 14.43], [8.63, 4.43, 5.09]], "Si": [[4.22, 1.33, 9.86], [2.6, 13.57, 2.84], [0.75, 3.04, 5.91], [15.16, 10.51, 3.74], [13.13, 10.57, 2.56], [10.12, 8.34, 11.7], [7.11, 14.3, 8.49], [4.08, 6.29, 13.08], [3.85, 1.18, 2.1], [8.62, 11.72, 6.09], [12.08, 9.05, 14.57], [1.11, 5.19, 13.5], [13.33, 3.04, 14.53], [6.89, 10.24, 6.9], [0.41, 0.24, 8.36], [4.07, 10.05, 13.55], [1.3, 6.28, 7.19], [6.71, 7.98, 6.09], [11.19, 0.89, 13.47], [14.07, 11.92, 9.73], [12.54, 6.73, 14.15], [1.59, 12.17, 12.15], [14.22, 3.45, 7.47]], "Te": [[5.27, 3.31, 8.68], [14.51, 13.22, 11.9], [9.23, 1.13, 3.09], [0.41, 6.8, 2.99], [8.13, 12.4, 9.79], [8.52, 5.95, 9.33], [14.98, 5.32, 8.97], [12.06, 9.86, 12.19], [1.7, 0.14, 1.33], [1.68, 1.32, 10.27], [15.1, 13.07, 7.74], [0.09, 9.73, 9.96], [7.76, 14.12, 6.06], [2.72, 4.54, 6.12], [4.8, 11.39, 6.14], [11.18, 11.65, 6.42], [3.21, 13.94, 12.89], [2.55, 6.56, 15.07], [7.88, 10.89, 3.74], [12.63, 5.02, 0.76], [5.33, 1.54, 12.1], [8.16, 9.52, 12.84], [11.71, 12.6, 3.23], [5.23, 9.05, 0.36], [2.72, 4.79, 11.59], [8.4, 13.06, 0.26], [12.62, 0.84, 0.34], [11.8, 8.49, 2.88], [10.41, 6.14, 12.88], [9.5, 3.87, 2.65], [14.45, 6.54, 12.49], [12.41, 6.52, 5.79], [8.88, 1.89, 13.93], [1.66, 9.24, 2.48], [5.58, 0.22, 0.43], [2.42, 11.17, 9.99], [10.91, 13.97, 12.29], [4.59, 14.37, 8.65], [0.6, 2.88, 14.37], [4.23, 8.36, 11.69], [6.66, 9.82, 9.38], [4.33, 14.97, 4.19], [13.38, 1.36, 8.56], [6.29, 4.04, 2.23], [12.33, 2.77, 12.22], [12.78, 2.31, 4.05], [0.42, 12.98, 3.98], [6.21, 3.5, 5.01], [11.57, 11.55, 9.31], [10.22, 8.09, 9.19], [5.25, 12.11, 12.63], [10.04, 3.04, 6.79], [2.86, 8.03, 8.01], [14.78, 9.67, 6.08], [15.19, 3.49, 3.55], [3.52, 3.63, 2.03], [5.0, 7.63, 4.36], [8.95, 7.04, 5.32], [8.54, 0.85, 9.61], [6.0, 7.01, 8.43], [1.62, 10.45, 14.01], [13.52, 10.96, 0.11], [4.05, 11.85, 1.83], [6.37, 5.34, 13.61], [1.48, 0.67, 6.13], [8.53, 7.4, 1.39]]}}, "density": {"method": "The volume that VASP's r²SCAN+rVV10 gave after the learned potential's quench.", "known_error": "It was about 4% under the measured density in 32 chalcogenide glasses and films.", "g_per_cm3": 4.64}, "thermal_conductivity": {"method": "Calculated by the harmonic theory of Allen and Feldman, in r²SCAN+rVV10 without spin, by our plane-wave PAW DFT code. That relaxed the cell's atoms again at its volume, to 0.003 eV/Å, and found its force constants by perturbation theory, at 300 eV and Γ. They were interpolated to 4×4×4 wavevectors, with the long-ranged forces of the Born charges. A mode's diffusivity sums its couplings to the others by the heat flux, and we gave that sum's delta function a Gaussian's standard deviation of 0.32 meV, which is four spacings of the lower half of the modes. The modes have Bose–Einstein statistics, and the structure is frozen at every temperature. Anharmonicity, the long free paths of sound waves, any electrons' heat and a film's interfaces are left out.", "known_error": "It usually reads low, and it failed its check on changes. For about 35 chalcogenide glasses and films at room temperature, it gave a median of about 0.75 of the measured value, and 0.6 to 1.15 for eight in ten. Most bulk selenides read about 0.7, as did Ge₂Sb₂Te₅, the best-measured film, while one laboratory's films and two Te-rich glasses mostly read high. It followed the changes among bulk Ge–Ga–Se glasses, but among like tellurides it did worse than assuming none. Other temperatures are unchecked, and many such glasses soften or crystallise below 600 K.", "at_300_k_w_per_m_k": 0.122, "along_x_y_and_z_at_300_k_w_per_m_k": [0.15, 0.118, 0.0965], "by_temperature_w_per_m_k": {"100 K": 0.113, "150 K": 0.118, "200 K": 0.12, "250 K": 0.121, "300 K": 0.122, "400 K": 0.122, "500 K": 0.123, "600 K": 0.123}}, "dielectric_response": {"method": "Perturbation theory in r²SCAN+rVV10 by our DFT code, on one shifted k-point, with the ions' part from the harmonic modes at Γ. One soft mode can dominate that part in a cell.", "known_error": "These weren't checked against measurements, and defect levels in a quenched cell's gap can inflate them. In 99 chalcogenide cells the electronic constant was a median 6% above that of a method in VASP, and the static one 9%. In this cell, the program warned that the k-points may be too few for this response.", "electronic_dielectric_constant": 10.1, "static_dielectric_constant": 17.6, "mean_born_charges_e": {"Ge": 1.81, "Si": 1.82, "Te": -0.94}}, "run_times": ["r²SCAN+rVV10 relaxation, perturbation theory with a field and Allen–Feldman sums in our DFT code (100 atoms): 2,698 s on 16 vCPUs (AMD EPYC)."]}